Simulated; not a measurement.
{"formula": "MnGaAlSe4", "space_group": "I-4", "property": "altermagnetism and spin splitting", "method": {"name": "r²SCAN+rVV10", "program": "dft", "known_error": "Its classing of a given order agreed with a second analysis for all 137 antiferromagnets in our tests, so it is as sure as the calculated order and structure."}, "notes": ["These values belong to the calculated collinear order, which may well not be the real one, and another order would have others.", "In the calculated order, spins are opposed in half of the Mn–Mn pairs at 5.66 Å and in half at 6.72 Å. The real crystal's pattern can be another.", "The remaining notes are on the crystal's structure and ground state.", "Without a U, the gap in r²SCAN+rVV10 of a compound with moments on an open d shell can be several times too narrow.", "r²SCAN+rVV10 can choose the wrong magnetic order, or give one to a crystal that really has none."], "values": {"is_altermagnet": false, "largest_spin_moment_within_a_sphere_μB": 4.29}, "structure": {"cell": {"a": 5.662, "c": 10.784}, "sites": [["Mn", "2a", 0, 0, 0], ["Ga", "2c", 0, 0.5, 0.25], ["Al", "2b", 0, 0, 0.5], ["Se", "8g", 0.2323, 0.2468, 0.6332]], "relaxed_in": "r²SCAN+rVV10", "starting_structure": "a calculated one from the Open Quantum Materials Database"}, "ground_state": {"method": "r²SCAN+rVV10", "program": "dft", "energy_above_hull_meV_per_atom": 1, "magnetic_order": "antiferromagnetic"}, "notes_on_the_results": {"notes": ["It isn't an altermagnet, since a translation takes one spin's atoms to the other's, which makes the two spins' bands the same at every k-point. None of the orders that were searched is one."]}}